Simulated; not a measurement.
{"formula": "ZnGeP2", "space_group": "I-42d", "property": "Seebeck coefficient against doping and temperature", "of": {"carriers": "holes"}, "method": {"name": "Boltzmann equation at a constant relaxation time, on HSE06's bands with spin–orbit coupling, as our own script fitted them to its levels and r²SCAN's", "program": "The DFT code and BoltzTraP2 26.3.1", "known_error": "In our only tests with gaps over 1 eV in r²SCAN, on three oxides and TiCoSb, whose gaps reach 2.2 eV, it fell short of all 14 measured coefficients, typically by a third."}, "notes": ["Each mass is that of one parabolic band with as many holes and the same conductivity or Seebeck coefficient.", "The values without an axis are for grains of all orientations side by side.", "While one sign of carrier conducts, the coefficient depends on how the relaxation time changes with energy, and not on its length. The second set of values has scattering in proportion to the density of states, which in doped crystals missed measurements by more, nearly always falling short, and sometimes had the wrong sign.", "Doping only moves the Fermi level in the static crystal's bands, which is crude at 10²¹ per cm³. Phonon drag and polarons are left out, and whether the crystal can be so doped or so heated isn't calculated.", "The remaining notes are on the crystal's structure and ground state.", "The gap in r²SCAN is typically 20 to 30% too narrow, by our tests."], "caution": "The crystal's structure or ground state is in some doubt; see the notes after the results.", "values": {"net_doping_per_cm3": [1e+18, 1e+19, 1e+20, 1e+21], "seebeck_coefficient_microvolt_per_K": {"300 K": [468, 284, 138, 41], "600 K": [604, 408, 225, 80], "900 K": [670, 472, 280, 115]}, "seebeck_coefficient_with_scattering_by_density_of_states_microvolt_per_K": {"300 K": [332, 161, 68, 20], "600 K": [487, 295, 141, 43], "900 K": [572, 376, 198, 66]}, "seebeck_coefficient_by_axis_microvolt_per_K": {"a": {"300 K": [475, 288, 138, 41], "600 K": [606, 409, 226, 80], "900 K": [670, 473, 280, 115]}, "c": {"300 K": [455, 276, 138, 41], "600 K": [601, 406, 224, 81], "900 K": [669, 471, 280, 116]}}, "conductivity_over_relaxation_time_1e18_per_ohm_m_s": {"300 K": [0.066, 0.65, 6.3, 60], "600 K": [0.063, 0.63, 6.2, 58], "900 K": [0.061, 0.61, 6.0, 56]}, "conductivity_over_relaxation_time_by_axis_1e18_per_ohm_m_s": {"a": {"300 K": [0.064, 0.63, 6.2, 60], "600 K": [0.062, 0.62, 6.1, 58], "900 K": [0.06, 0.6, 6.0, 56]}, "c": {"300 K": [0.072, 0.69, 6.4, 61], "600 K": [0.065, 0.65, 6.3, 59], "900 K": [0.062, 0.62, 6.1, 57]}}, "undoped_seebeck_coefficient_microvolt_per_K": {"900 K": -10}, "undoped_seebeck_coefficient_with_scattering_by_density_of_states_microvolt_per_K": {"900 K": 104}, "undoped_seebeck_coefficient_by_axis_microvolt_per_K": {"a": {"900 K": 42}, "c": {"900 K": -100}}, "undoped_conductivity_over_relaxation_time_1e18_per_ohm_m_s": {"900 K": 9.4e-05}, "undoped_conductivity_over_relaxation_time_by_axis_1e18_per_ohm_m_s": {"a": {"900 K": 8.9e-05}, "c": {"900 K": 0.0001}}, "undoped_carriers_of_each_sign_per_cm3": {"900 K": 770000000000000.0}, "fermi_level_below_the_valence_band_top_eV": {"300 K": [-0.06, 0.01, 0.1, 0.31], "600 K": [-0.2, -0.07, 0.06, 0.3], "900 K": [-0.36, -0.18, 0.01, 0.28]}, "conductivity_mass_in_electron_masses": {"300 K": [0.42, 0.43, 0.45, 0.47], "600 K": [0.45, 0.45, 0.45, 0.48], "900 K": [0.46, 0.46, 0.47, 0.5]}, "seebeck_mass_in_electron_masses": {"300 K": [0.82, 0.89, 1.2, 1.4], "600 K": [1.2, 1.2, 1.3, 1.4], "900 K": [1.3, 1.3, 1.3, 1.4]}, "highest_power_factor_over_relaxation_time_1e10_W_per_m_K2_s": {"300 K": 14, "600 K": 42, "900 K": 76}, "doping_at_that_power_factor_per_cm3": {"300 K": 3e+20, "600 K": 4e+20, "900 K": 7e+20}, "seebeck_coefficient_at_that_power_factor_microvolt_per_K": {"300 K": 87, "600 K": 125, "900 K": 134}, "with_a_coefficient_of_at_least_100_microvolt_per_K": {"highest_power_factor_over_relaxation_time_1e10_W_per_m_K2_s": {"300 K": 14}, "doping_at_that_power_factor_per_cm3": {"300 K": 2e+20}, "seebeck_coefficient_at_that_power_factor_microvolt_per_K": {"300 K": 101}}, "gap_of_these_bands_eV": 1.87}, "structure": {"cell": {"a": 5.447, "c": 10.73}, "sites": [["Zn", "4a", 0, 0, 0], ["Ge", "4b", 0, 0, 0.5], ["P", "8d", 0.2542, 0.25, 0.125]], "relaxed_in": "r²SCAN", "starting_structure": "a measured one from the Crystallography Open Database"}, "ground_state": {"method": "r²SCAN", "program": "dft", "energy_above_hull_meV_per_atom": 0, "magnetic_order": "none"}, "notes_on_the_results": {"notes": ["The bands are r²SCAN's, corrected by a fit to HSE06's own levels at 54 k-points. Near the edges the fit misses a point that is left out of it by about 8 meV, on average.", "The bands have a gap of 1.87 eV, against a gap of 1.42 eV in r²SCAN with spin–orbit coupling.", "Within 0.3 eV of their top, the valence bands have maxima at Γ (one valley), at Γ (one valley, 0.06 eV lower) and at Γ (one valley, 0.13 eV lower).", "The sums count the calculated bands' states within 1.2 eV of the band edges, with BoltzTraP2's limit on the Fermi function's argument (fd._FD_XMAX) set to 60. For the second set, our script finds the mean squared velocity at each energy in bins of 0.005 meV, on up to eight randomly shifted k-meshes.", "BoltzTraP2 interpolated the bands from 390 k-points that symmetry leaves distinct, and misses further points near the edges by about 1 meV. As a check, the sums were repeated with those further points in the interpolation, with other random shifts. That changes the given tables of Seebeck coefficients and conductivities by 2% or less, with a coefficient's size taken as at least 86 μV/K and at most 500.", "The undoped values hang on the gap, and the coefficient above all on the assumption that electrons and holes have the same relaxation time. At 900 K the two sets disagree even in its sign, so the bands alone don't settle it. At 900 K they hold only for a perfect crystal, since a real one's defects can outnumber so few carriers. At 300 and 600 K so few carriers cross the gap that they aren't given.", "The highest power factor is sought among the dopings of 10¹⁷ to 10²¹ per cm³ that give the coefficient the carriers' own sign, and leave the Fermi level within 0.5 eV of the gap. At 300 K its coefficient is under 100 μV/K in size, so the carriers' own conduction of heat would leave a poor thermoelectric.", "The remaining notes are on the crystal's structure and ground state.", "Learned potentials relaxed some other structures of this formula and put them higher, and DFT didn't calculate them, so one may still be lower."]}, "run_times": {"this_property": ["r²SCAN+SOC single point with band energies, 5 runs (8 atoms, 75 k-points): from 11 s (bands at 30 k-points) to 65 s (bands at 130 k-points) on 16 vCPUs, summing to 2.9 min.", "r²SCAN+SOC single point with band energies, 2 runs (8 atoms, 75 k-points): 52 s (bands at 9 k-points) and 58 s (bands at 8 k-points) on 4 vCPUs (Intel Xeon).", "Gaussian-process model of a hybrid's correction to the bands, 3 runs: 2 to 4 s each on 4 vCPUs (AMD EPYC), summing to 9 s.", "HSE06+SOC single point with band energies, 2 runs (8 atoms, 32 k-points, light settings): 6.5 min (bands at 20 k-points) and 19 min (bands at 26 k-points) on 16 vCPUs.", "BoltzTraP2, band interpolation and Boltzmann transport, 2 runs (8 atoms, 16 bands): 48 s (390 irreducible k-points) and 48 s (426 irreducible k-points) on 4 vCPUs (AMD EPYC).", "BoltzTraP2, band interpolation and search for valleys (8 atoms, 16 bands, 390 irreducible k-points): 19 s on 4 vCPUs (AMD EPYC).", "Together these used 7.8 vCPU-hours."]}}